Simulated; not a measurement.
{"formula": "Re2O7", "space_group": "P2_12_12_1", "property": "relaxed structure and ground state", "method": {"name": "rev-vdW-DF2", "program": "VASP 6.6.1", "in_general": "The crystal is relaxed with density functional theory in VASP, a plane-wave PAW code, using rev-vdW-DF2, a nonlocal van der Waals functional, with spin. DFT starts from a learned potential's guess (PET-MAD or PET-OMat) where that lies near the starting structure, and from the starting structure too where the guess goes far. A few collinear magnetic orders are tried wherever a moment survives, and the relaxation keeps the starting symmetry unless such an order lowers it. All this is at 0 K, for perfectly ordered crystals, without zero-point energy, spin–orbit coupling or a Hubbard U. VASP gives the energies, forces and stresses, and our own optimiser moves the atoms and the cell, with the stress corrected for the finite cutoff."}, "values": {"volume_Å3_per_atom": 14.61, "density_g_per_cm3": 6.12, "formation_energy_eV_per_atom": -1.617, "band_gap_eV": 2.76, "least_direct_gap_eV": 2.78, "magnetic_order": "none"}, "structure": {"cell": {"a": 5.472, "b": 12.553, "c": 15.316}, "sites": [["Re", "4a", 0.0673, 0.233, 0.1364], ["Re", "4a", 0.0689, 0.4759, 0.8697], ["Re", "4a", 0.1719, 0.0272, 0.8574], ["Re", "4a", 0.1856, 0.7802, 0.1364], ["O", "4a", 0.0091, 0.2576, 0.2724], ["O", "4a", 0.0158, 0.5047, 0.7358], ["O", "4a", 0.0191, 0.2115, 0.0278], ["O", "4a", 0.0129, 0.444, 0.9763], ["O", "4a", 0.0539, 0.7351, 0.0422], ["O", "4a", 0.0313, 0.987, 0.9515], ["O", "4a", 0.0521, 0.2902, 0.6541], ["O", "4a", 0.0679, 0.0459, 0.344], ["O", "4a", 0.227, 0.0826, 0.6284], ["O", "4a", 0.234, 0.8365, 0.3616], ["O", "4a", 0.2384, 0.417, 0.378], ["O", "4a", 0.2266, 0.6271, 0.3379], ["O", "4a", 0.2281, 0.8719, 0.663], ["O", "4a", 0.2578, 0.3415, 0.1361]], "relaxed_in": "rev-vdW-DF2", "starting_structure": "a measured one from the Crystallography Open Database", "before_relaxation": {"space_group": "P2_12_12_1", "cell": {"a": 5.448, "b": 12.508, "c": 15.196}, "sites": [["Re", "4a", 0.0629, 0.2326, 0.1363], ["Re", "4a", 0.0656, 0.4749, 0.8697], ["Re", "4a", 0.1745, 0.0262, 0.8573], ["Re", "4a", 0.192, 0.7803, 0.1365], ["O", "4a", 0.011, 0.2522, 0.2725], ["O", "4a", 0.013, 0.5006, 0.7349], ["O", "4a", 0.017, 0.2157, 0.0273], ["O", "4a", 0.019, 0.4482, 0.9747], ["O", "4a", 0.033, 0.7372, 0.0437], ["O", "4a", 0.037, 0.9853, 0.9504], ["O", "4a", 0.042, 0.2904, 0.65], ["O", "4a", 0.079, 0.052, 0.3421], ["O", "4a", 0.217, 0.0837, 0.6313], ["O", "4a", 0.231, 0.8386, 0.3622], ["O", "4a", 0.234, 0.4191, 0.3822], ["O", "4a", 0.238, 0.6261, 0.3375], ["O", "4a", 0.245, 0.8753, 0.6628], ["O", "4a", 0.25, 0.3394, 0.1359]]}}, "measured": ["Measured at an unlisted temperature: a = 5.448 Å, b = 12.508 Å and c = 15.196 Å (Krebs et al., Inorganic Chemistry 8, 436, 1969; COD 4343785). The relaxed volume is 1.6% larger. In the measured cell, the relaxed fractional coordinates put every atom within 0.12 Å of its measured place."], "notes_on_the_results": {"notes": ["Relaxed Re₂O₇: space group P2_12_12_1, 72 atoms in the primitive cell, 14.61 Å³ per atom, 6.12 g/cm³", "Neighbours: Re1 and Re2 have 6 O (3 at 1.71 to 1.78 and 3 at 2.10 to 2.14 Å) [ReO₆ octahedron, uneven bonds, angles 77 to 103°]. Re3 and Re4 have 4 O at 1.71 to 1.79 Å [ReO₄ tetrahedron, angles 106 to 112°]. O1, O2, O9, O10, O12 and O13 have 2 Re (1 at 1.78 to 1.79 and 1 at 2.10 to 2.14 Å) (145 to 153° apart). O3, O4, O5, O6, O7, O8, O11 and O14 have 1 Re at 1.71 Å. The shortest Re–Re distance is 3.71 Å.", "The strongest bonds, judged by their lengths, form layers, and the shortest contact between those is O–O at 2.94 Å.", "Formation energy: −1.617 eV per atom, from hcp Re (space group P6_3/mmc) and O₂ molecules.", "Magnetism: no moments survive from a start with parallel spins.", "Band gap (rev-vdW-DF2): 2.76 eV, indirect, from Γ to the zone-boundary point k = (0, 0.5, 0). At their nearest, the two edges' k-points lie 0.25 Å⁻¹ apart. The least direct gap is 2.78 eV, at Γ. Here k is in the reciprocal axes of the conventional cell."]}, "run_times": {"this_calculation": ["The learned potential PET-MAD, first guess at the structure, which DFT may not use (72 atoms): 17 s on 4 vCPUs (Intel Xeon).", "VASP, rev-vdW-DF2 single point (72 atoms, 6 k-points, spin-polarised, light settings): 71 min on 32 vCPUs (AMD EPYC).", "The learned potential PET-OMat, finite-difference Hessian to precondition DFT's relaxation, 2 runs (72 atoms): 22 to 26 s each on 4 vCPUs (Intel Xeon).", "VASP, rev-vdW-DF2 relaxation, 2 runs (72 atoms): 59 min (6 k-points, 8 steps) and 70 min (20 k-points, 3 steps) on 32 vCPUs (AMD EPYC).", "VASP, rev-vdW-DF2 single point with band energies (72 atoms, 12 k-points, bands at 54 k-points): 74 min on 32 vCPUs (AMD EPYC).", "Together these used 146 vCPU-hours."]}}